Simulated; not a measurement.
{"formula": "Ag3BiO3", "space_group": "I4_1", "property": "point defect", "of": {"defect": "Co on Bi's site", "site": ["Bi", "8b", 0.0986, 0.7783, 0.6299]}, "method": {"name": "DD-RSH-CAM supercell at one k-point, with the atoms held where r²SCAN left them after a search in PBEsol, and corrected for its size", "program": "VASP 6.6.1, with our DFT code for the band gap and the permittivities, and pydefect 0.10.1 for the correction", "known_error": "Only four levels of V to Ni in semiconductors were checked, which were 0.5 eV from measured ones on average and up to 1.2."}, "notes": ["An electron that might trap itself beside it wasn't sought. Only the nearest neighbours are listed, so longer bonds may be left out.", "In our tests on nine oxides of Zn, Cd or main-group metals, DD-RSH-CAM's gap was always wider than the measured one, by 0.7 eV on average. So this gap may be too wide, and levels may lie nearer one edge or both than is given.", "The remaining notes are on the crystal's structure and ground state.", "r²SCAN puts Cu's and Ag's filled d levels too high, so such a compound's gap is typically 0.8 to 1.5 eV too narrow, and can close."], "caution": "Some of these results are doubtful; see the notes after them.", "values": {"host_band_gap_eV": 2.97, "stable_charges": [0, -1, -4], "transition_levels": [{"charges": "0/-1", "above_valence_band_eV": 1.3, "below_conduction_band_eV": 1.68}, {"charges": "-1/-4", "above_valence_band_eV": 2.74, "below_conduction_band_eV": 0.23}]}, "structure": {"cell": {"a": 14.276, "c": 8.783}, "sites": [["Ag", "8b", 0.0001, 0.2295, 0], ["Ag", "8b", 0.0263, 0.5886, 0.1168], ["Ag", "8b", 0.054, 0.4095, 0.7849], ["Ag", "8b", 0.0595, 0.9169, 0.2253], ["Ag", "8b", 0.1449, 0.1965, 0.7666], ["Ag", "8b", 0.1492, 0.7158, 0.2464], ["Bi", "8b", 0.0986, 0.7783, 0.6299], ["Bi", "8b", 0.0994, 0.2716, 0.3777], ["O", "8b", 0.0376, 0.9075, 0.6637], ["O", "8b", 0.0354, 0.3994, 0.3377], ["O", "8b", 0.0443, 0.2822, 0.6525], ["O", "8b", 0.0429, 0.7945, 0.3617], ["O", "8b", 0.1254, 0.245, 0.1317], ["O", "8b", 0.1277, 0.7558, 0.8762]], "relaxed_in": "r²SCAN", "starting_structure": "a measured one from the Crystallography Open Database"}, "ground_state": {"method": "r²SCAN", "program": "our DFT code", "energy_above_hull_meV_per_atom": 3, "magnetic_order": "none"}, "notes_on_the_results": {"notes": ["Charges from +2 to −4 were calculated, in a supercell of 112 atoms whose images lie 11.0 Å apart. There, at one mean-value k-point, away from Γ, VASP relaxed 42 defect structures with PBEsol, and then, with r²SCAN, the best at each charge that the defect held. A relaxation stops, often at its first step in the second functional, once it is predicted to gain under 4 meV more in the first or 8 meV in the second, and that gain is counted. One that runs out of steps may have up to 50 meV left. The size correction (after Kumagai and Oba) uses a static permittivity of 15.0 to 17.0 by axis. Of two sites it is on the one that is lowest at a charge of 0, by 0.14 eV in PBEsol. Its other charges were started only there, and on another site its levels may differ.", "VASP then ran DD-RSH-CAM on seven of the defect's structures and on the perfect cell, with the atoms held. Those are the states that were stable in r²SCAN or might become so, with any other spin that lay lowest in PBEsol but that neither of the two could hold, and the hybrid hasn't tested any other charge. The valence-band top is the perfect cell's highest level, moved by r²SCAN's step from its k-point to the true top, and the gap of 3.0 eV is DD-RSH-CAM's by our DFT code. These values leave out spin–orbit coupling, which narrows the ground state's gap by 0.08 eV. DD-RSH-CAM's share of exact exchange falls from 100% at short range to 14% at long range, which is the inverse of the crystal's electronic permittivity, and is half way between at 0.4 Å.", "As the Fermi level rises through the gap, the defect's charge goes from 0 to −1, then −4. (0/−1) lies 1.30 eV above the valence-band top and 1.68 eV below the conduction-band bottom. (−1/−4) lies 2.74 eV above the valence-band top and 0.23 eV below the conduction-band bottom. It takes more than one electron at once (negative U), and there the charge −2 lies 0.32 eV higher and −3 lies 0.24 eV higher. No positive state was found to be stable in the gap.", "Counting from the valence-band top, the study from r²SCAN's energies, in HSE06's gap of 2.6 eV, has (+1/0) at 0.34 eV; (0/−1) at 1.38 eV; (−1/−3) at 2.48 eV. That puts (+1/0) 2.28 eV, (0/−1) 1.23 eV and (−1/−3) 0.14 eV below HSE06's conduction-band bottom.", "At a charge of 0, with four unpaired electrons and 83% of the atoms' spin on one Co, it has 4 O at 1.77 to 2.17 Å, where Bi had 4 O at 2.06 to 2.50 Å, and lies 0.4 Å off the site. At a charge of −1, with three unpaired electrons and 95% of the atoms' spin on one Co, it has 5 O at 1.89 to 2.25 Å, where Bi had 4 O at 2.06 to 2.50 Å, and lies 0.3 Å off the site. At a charge of −4, with four unpaired electrons and 74% of the atoms' spin on one Co, it has 4 O at 1.94 to 2.05 Å, where Bi had 4 O at 2.06 to 2.50 Å (of which 1 O is now 2.75 Å away), and lies 0.4 Å off the site, and one O atom has moved 1.6 Å off its site.", "In DD-RSH-CAM some of the charge is in a band at a charge of +2 and +1, so those are left out.", "At a charge of −3, DD-RSH-CAM leaves a force of 1.4 eV/Å, net of any in the perfect cell, on an atom of a localised state that misses being stable by 0.24 eV, so that state might gain up to some tenths of an eV by relaxing.", "At a charge of +2 at least one starting structure didn't settle, or rearranged the whole cell, and is left out. Where Co has a partly filled d or f shell, its levels are less sure, since its structures and spins come from semilocal functionals, and a hybrid too can misplace such a shell. That near the conduction-band bottom, and at so high a charge, (−1/−4) may not lie in the gap at all, given the error of the correction for the cell's size.", "In r²SCAN another spin lay about as low at a charge of +1. The hybrid may not have been run with that spin, so such a charge may be more stable than it seems here."]}, "run_times": {"this_property": ["Our DFT code, r²SCAN DFPT permittivity and Born charges with their ground state (56 atoms, 3×3×3 k-mesh, further k-points of its own for the field's response): 3.0 min on 16 vCPUs (Intel Xeon).", "Our DFT code, RPA@r²SCAN dielectric matrix at one q-point with its ground state (56 atoms, 1 k-point, 3,733 empty bands, 100 eV screening cutoff): 5.4 min on 16 vCPUs (Intel Xeon).", "Our DFT code, DD-RSH-CAM single point (56 atoms, 2×2×2 k-mesh): 5.8 min on 32 vCPUs (Intel Xeon).", "Our DFT code, DD-RSH-CAM's screened stand-in single point with band energies (56 atoms, 2×2×2 k-mesh, bands at 2 k-points): 7.8 min on 32 vCPUs (Intel Xeon).", "Our DFT code, HSE06 single point with band energies (56 atoms, 2×2×2 k-mesh, bands at 2 k-points): 8.8 min on 32 vCPUs (Intel Xeon).", "Our DFT code, r²SCAN single point with band energies (56 atoms, 24 k-points, bands at 4 k-points): 39 s on 16 vCPUs (Intel Xeon).", "Our DFT code, r²SCAN DFPT Γ-point phonons, permittivity and Born charges with their ground state (56 atoms, 3×3×3 k-mesh, further k-points of its own for the field's response): 21 min on 16 vCPUs (Intel Xeon).", "pydefect, finite-size charge corrections, 53 runs: 2 to 4 s each on 4 vCPUs (AMD EPYC), summing to 2.1 min.", "Its runs, timed or not, include those on the perfect crystal, and the semilocal search for the defect's structures."]}}